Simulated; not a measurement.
{"defect": "a vacancy of O", "passivant": "F", "place": "2.0 Å into the amorphous Al₂O₃ from interface 1, amorphous InGaZnO₄ under amorphous Al₂O₃", "stack": "amorphous Al₂O₃ on amorphous InGaZnO₄", "series": ["the passivants of one O vacancy (at O122, a vacancy of O) in a stack of amorphous Al₂O₃ on amorphous InGaZnO₄, by the passivant", "F at the O vacancy of amorphous Al₂O₃ in a stack of amorphous Al₂O₃ on amorphous InGaZnO₄, by its depth at interface 1, amorphous InGaZnO₄ under amorphous Al₂O₃", "F, at the vacancy that O122 leaves in a stack of amorphous Al₂O₃ on amorphous InGa₃Zn₂O₈, and in stacks made from the same glass, by the channel's share of In among In and Ga"], "model": "The clean cell has 270 atoms and is 11.0 × 11.0 Å in the plane. It repeats 14 Å of amorphous InGaZnO₄ and 11 Å of amorphous Al₂O₃, with no vacuum. The periodic stack has 14 Å of amorphous InGaZnO₄ and 11 Å of amorphous Al₂O₃, with two abrupt interfaces and no hydrogen. Both glasses were melted and quenched together, with walls to keep their cations from mixing, on the learned potential NEP89, and then annealed on the learned potential PET-MAD, while a restraint kept the layers from polarising along the normal. This one was chosen from 8 that r²SCAN relaxed, by their energies, gaps, built-in fields and odd coordinations. r²SCAN aged it by keeping whichever of 630 local disturbances lowered it, and relaxed its atoms and its period at a fixed area. The disorder of so small a cell leaves a built-in field of about 0.4 V/nm in the amorphous InGaZnO₄, in r²SCAN. It is one model of many possible local structures.", "method": "Plane-wave PAW DFT in our DFT code, with waves that fade out about a cutoff of 510 eV and end at 561, the one k-point (¼, ¼, ¼) and 0.01 eV of Gaussian smearing. The meta-GGA r²SCAN and the screened hybrid HSE06 each relaxed all the atoms, at a fixed lattice. The learned potential PET-MAD, which knows no charge, relaxed 56 starts of the bare defect and 92 with the passivant, and proposed their forms. Rough neutral single points, and then the relaxed states' orbitals, suggested which charges could be stable with the Fermi level between about 0.1 and 4.2 eV on HSE06's scale below. No charge past ±4 was tried, nor past ±2 in a cell that differs from the clean one only by an O atom or an added H. r²SCAN relaxed the likeliest forms, and any that were built by rule, with the charge +2, +1 or 0 when bare and +1 or 0 with the passivant. In each charge that the bare defect or the passivated one held, it also relaxed any new form among the lowest two that another learned potential found from those forms and 32 or more distortions. For the bare and the passivated defect that search had two rounds, whose starts and forms are counted together, repeats included. The second had more and other distortions, and handed up to twice as many forms to r²SCAN. HSE06 relaxed the lowest of them, and further starts. Each charge's lowest state was then solved again with a free spin and a search for lower electronic states. A charge counts only if it stays at the defect, and its periodic images are removed by this study's own solution of Komsa and Pasquarello's model for layered dielectrics. The single points are only of the charges that HSE06 holds. So small a cell can't show a shallow level. A layer's band edges are calculated apart, in the same functional on a k-mesh, and lined up by the potential at its inner atoms. They are the bulk material's, and lack a thin layer's confinement, though a monolayer's are those of the lone sheet. A crystal's have r²SCAN's shift from spin–orbit coupling, which nothing else has, and a glass's lie in the tails of its bands. No energy has vibrations or temperature.", "known_errors": "Against 10 measured activation energies of H₂'s reaction with dangling bonds and of the H's loss, with zero-point terms, HSE06 was 0.35 eV off on average (16% of their size). That missed our marks, but beat predicting no change between like cases. The others' mean misses were: HISS 0.36 eV (17%), r²SCAN 0.39 eV (18%). At the Si and Ge of a channel, its barriers counted from H₂ in the gas were on average 0.33 eV too low (21%), and its energies to free an H atom 0.48 eV too high (18%). Some of the measured barriers count from H₂ dissolved in the oxide, which could move that first error by 0.1 eV (6%) either way. Those are all in Si, SiGe, SiC or SiO₂, and no other material's, passivant's or step's energy was checked. r²SCAN's anharmonic X–H stretches were on average 2.6% from 12 measured ones, some of them on free surfaces. That failed our check, as it did no better between like cases than predicting no change. Against 10 measured levels of dangling bonds at Si and SiC under SiO₂, HSE06 was 0.58 eV off on average (28% of the gap). That failed our check, as it did no better between like cases than predicting no change. On Si its +1/0 levels were on average 0.31 eV too low (28%), and its 0/−1 levels 0.13 eV too high (12%). On SiC those of a C adatom over a second-layer C, which may not be the measured centre, were 2.01 eV too high (62%). Against 46 measured levels of main-group defects in bulk crystals, placed in the middle of such stacks' channels, HSE06 gave a value for 43, and was 0.13 eV off on average (7% of the gap). That missed our marks, but beat predicting no change between like cases. Against 24 measured levels of transition metals placed likewise, HSE06 was 0.18 eV off on average (13% of the gap). That passed our check. Against 9 measured levels in insulators, which are less surely assigned, HSE06 gave a value for 7, and was 0.54 eV off on average (8% of the insulator's calculated gap), mostly too low. That missed our marks, but beat predicting no change between like cases. Against 36 measured valence offsets at insulators, HSE06 was 0.73 eV off on average (36% of their size), mostly too low. That missed our marks, but beat predicting no change between like cases. HSE06's isotropic hyperfine couplings were a median of 22% from 9 measured ones. That missed our marks, but beat predicting no change between like cases. This stack's HSE06 barrier for holes from amorphous InGaZnO₄ into amorphous Al₂O₃, as a mean over its interfaces, is 1.21 eV (127%) under one laboratory's measurement, and has the opposite sign, so which side's band edge is the higher is probably wrong here. A 4×4 k-mesh moved r²SCAN's formation energies of seven defects by up to 0.03 eV (about 1%) in a stack on Si that is 12 Å wide, and a Si vacancy's by 0.18 eV (about 5%) in one of 11 Å. The search for forms had one round unless the method says two, and it can miss a lower one, above all in a glass. After one round, a harder search put some charge over 0.1 eV lower in r²SCAN in 18 of 70 random defects, by 0.55 eV on average (19% of those formation energies) and up to 1.3. After two, a third round did so in 8 of 50 others, by 0.47 eV on average (23% of those formation energies) and up to 1.0. A state with fewer than two unpaired electrons had our DFT code's light search for lower electronic states, and its standard one lowered none of 180 such states. In 139 defects, VASP's r²SCAN levels on the same structures differed by 0.02 eV on average (0.8% of the first layer's HSE06 gap). In 73 cases drawn at random, a wider search from another seed found a passivated form over 0.1 eV lower in r²SCAN for 21, by up to 3.44 eV (74% of its binding energy). In 69 cases, VASP's r²SCAN binding energy on the same structures differed by 0.03 eV on average (0.5%).", "notes": ["The lone interstitial: In HSE06's charge −1 it brings the new bonds In21–O72, In39–O117, Al150–F271, Al154–O199, Al162–O239 and Al183–F271.", "In HSE06 the valence band of amorphous Al₂O₃ reaches into the gap of amorphous InGaZnO₄, to 0.32 eV, so a level or a Fermi level under that lies in that band.", "Bare: In charge +2 the atoms ended in different forms in HSE06 and r²SCAN, so part of their difference is one of structure.", "Bare: No vacancy was annealed. An ionic glass can close up around an ionised one, so charge +2 may reach lower forms, which would raise its levels. In two bulk cells of amorphous IGZO, anneals gained 0.5 to 0.9 eV, though much of that may have been the glass's own ageing.", "Bare: The defect may have further levels in its own layer's wider gap, since a charge whose orbital lies in the bands of amorphous InGaZnO₄ can't be kept on it here.", "Bare: At a level outside the gap of amorphous InGaZnO₄, one of the two charges would in time give its carrier to those bands. It stays at the defect here, since this thin cell's gap is wider or its own atoms hold it.", "With the passivant: Other charges were tried only in r²SCAN, which gave none that HSE06 took up. This cell can't show a shallow level.", "With the passivant: The defect may have further levels in its own layer's wider gap, since a charge whose orbital lies in the bands of amorphous InGaZnO₄ can't be kept on it here."], "conventions": "Edges, levels and orbitals count from each functional's own valence edge of amorphous InGaZnO₄, where that layer comes nearest to the bare defect, though a lone interstitial inside that layer counts from the edge at its own place. A built-in field makes that edge vary with depth, which moves any energy that changes the charge. A binding energy is what it takes to remove the passivant, and a reaction energy is negative where passivation gives energy off. An energy at an edge or at mid-gap has the Fermi level there in amorphous InGaZnO₄, and each defect in its lowest held charge. Atoms keep their numbers in the clean stack, added ones follow those, and z runs across the layers. Each near atom is at its periodic image nearest the defect, so a bond may cross the cell's edge. An IAO charge is an atom's charge in our DFT code's intrinsic atomic orbitals.", "band_edges_eV": {"HSE06": {"amorphous InGaZnO₄": {"valence": 0.0, "conduction": 2.62}, "amorphous Al₂O₃": {"valence": 0.32, "conduction": 5.75}}, "HISS": {"amorphous InGaZnO₄": {"valence": 0.0, "conduction": 3.55}, "amorphous Al₂O₃": {"valence": 0.25, "conduction": 6.76}}, "TASK": {"amorphous InGaZnO₄": {"valence": 0.0, "conduction": 2.47}, "amorphous Al₂O₃": {"valence": 0.21, "conduction": 6.33}}, "r²SCAN": {"amorphous InGaZnO₄": {"valence": 0.0, "conduction": 1.51}, "amorphous Al₂O₃": {"valence": 0.29, "conduction": 4.66}}}, "binding_energy_eV": {"against a free F atom": {"with both in charge +1": {"HSE06": 6.81, "HISS": 7.1, "r²SCAN": 7.06}, "at the valence edge": {"HSE06": 3.35, "HISS": 2.88, "r²SCAN": 4.59}, "at mid-gap": {"HSE06": 4.66, "HISS": 4.65, "r²SCAN": 5.34}, "at the conduction edge": {"HSE06": 5.97, "HISS": 6.43, "r²SCAN": 6.1}}, "against interstitial F, as found at one place 4.2 Å into the amorphous Al₂O₃": {"at the valence edge, where HSE06 gives that the charge −1": {"HSE06": 2.2, "r²SCAN": 2.21}, "at mid-gap, where HSE06 gives that the charge −1": {"HSE06": 2.2, "r²SCAN": 2.21}, "at the conduction edge, where HSE06 gives that the charge −1": {"HSE06": 2.2, "r²SCAN": 2.21}}}, "reaction_energy_at_mid-gap_eV": {"exchanging atoms with F₂ molecules": {"HSE06": -3.88, "HISS": -4.01, "r²SCAN": -4.49}, "from HF, giving off 1/2 H₂": {"HSE06": -0.98, "HISS": -0.97, "r²SCAN": -1.67}}, "effect on the gap of amorphous InGaZnO₄": {"bare, it has the charge +2 across the gap, as a fixed charge or an ionised donor; with the passivant, it has the charge +1 across the gap, as a fixed charge or an ionised donor": ["HSE06", "HISS", "r²SCAN"]}, "lowest_held_charges_as_the_Fermi_level_rises_through_that_gap": {"bare": {"HSE06": ["+2"], "HISS": ["+2"], "TASK": ["+2", "0"], "r²SCAN": ["+2"]}, "passivated": {"HSE06": ["+1"], "HISS": ["+1"], "r²SCAN": ["+1"]}}, "charge_transition_levels_eV": {"bare": {"+2/+1, which are never the lowest together in HSE06": {"HSE06": 3.46, "HISS": 4.22, "TASK": 2.71, "r²SCAN": 2.47}, "+2/0": {"HSE06": 2.92, "HISS": 3.57, "TASK": 2.13, "r²SCAN": 2.01}, "+1/0, which are never the lowest together in HSE06": {"HSE06": 2.37, "HISS": 2.92, "TASK": 1.55, "r²SCAN": 1.56}}, "passivated": "No deep level was found."}, "agreement_of_the_functionals": {"spread_of_the_binding_energy_at_mid-gap": "0.69 eV, or 15% of HSE06's binding energy", "all_give_the_reaction_with_the_elements_one_sign": true, "all_give_one_effect_on_the_gap": true}, "bare_at_mid-gap_in_HSE06": [{"charge": "+2", "net_spin_moment_mu_B": 0, "atoms": [{"atom": "Al183", "bonds_angstrom": {"O199": 1.663, "O220": 1.734, "O205": 1.761, "O228": 1.888}, "bond_angles_degrees": [86.0, 87.8, 99.8, 107.5, 141.1, 144.0], "iao_charge": 1.35, "iao_charge_in_the_clean_stack": 1.34}, {"atom": "Al178", "bonds_angstrom": {"O264": 1.744, "O101": 1.774, "O262": 1.776, "O259": 1.807}, "bond_angles_degrees": [94.1, 100.2, 110.3, 114.7, 116.0, 122.4], "iao_charge": 1.35, "iao_charge_in_the_clean_stack": 1.35}, {"atom": "In25", "bonds_angstrom": {"O106": 2.055, "O117": 2.09, "O229": 2.097, "O225": 2.123}, "bond_angles_degrees": [88.7, 92.5, 109.5, 116.3, 120.0, 126.4], "iao_charge": 1.31, "iao_charge_in_the_clean_stack": 1.31}, {"atom": "Ga12", "bonds_angstrom": {"O74": 1.832, "O83": 1.846, "O119": 1.893, "O268": 1.906}, "bond_angles_degrees": [85.7, 93.3, 96.9, 116.8, 128.8, 139.0], "iao_charge": 1.13, "iao_charge_in_the_clean_stack": 1.11}, {"atom": "O259", "bonds_angstrom": {"Al168": 1.797, "Al178": 1.807, "Al180": 1.976}, "bond_angles_degrees": [116.2, 118.1, 125.2], "iao_charge": -0.89, "iao_charge_in_the_clean_stack": -0.88}, {"atom": "Al145", "bonds_angstrom": {"O199": 1.678, "O219": 1.759, "O137": 1.794, "O71": 1.825}, "bond_angles_degrees": [99.6, 100.1, 102.9, 106.1, 115.2, 130.4], "iao_charge": 1.35, "iao_charge_in_the_clean_stack": 1.31}, {"atom": "O211", "bonds_angstrom": {"Al141": 1.798, "Al184": 1.859, "Al190": 1.911}, "bond_angles_degrees": [93.7, 100.3, 119.2], "iao_charge": -0.9, "iao_charge_in_the_clean_stack": -0.89}, {"atom": "Al150", "bonds_angstrom": {"O234": 1.786, "O270": 1.789, "O219": 1.82, "O236": 1.839, "O233": 1.926}, "iao_charge": 1.33, "iao_charge_in_the_clean_stack": 1.27}], "distances_across_the_defect_angstrom": {"Al183–In25": 3.66, "Al183–Al178": 4.78, "Al178–In25": 4.83}, "new_bonds_angstrom": {"Zn44–O104": 2.26, "Al146–O213": 2.1, "Al178–O259": 1.81, "Al183–O228": 1.89, "Al190–O211": 1.91}, "broken_bonds_angstrom": {"Ga12–O259": 2.81, "Al145–O211": 2.91, "Al150–O199": 3.31, "Al159–O219": 2.87, "Al176–O228": 2.96}, "largest_move_of_a_host_atom_angstrom": {"within 5 Å": 1.23, "beyond": 0.65}, "included_correction_for_periodic_images_eV": 0.24}], "passivated_in_HSE06": [{"charge": "+1", "net_spin_moment_mu_B": 0, "atoms": [{"atom": "F271", "bonds_angstrom": {"Al183": 1.733, "In25": 2.304}, "bond_angles_degrees": [117.1], "iao_charge": -0.52}, {"atom": "Ga12", "bonds_angstrom": {"O74": 1.838, "O83": 1.846, "O119": 1.908, "O268": 1.914}, "bond_angles_degrees": [86.0, 92.6, 95.8, 117.4, 135.0, 135.1], "iao_charge": 1.12, "iao_charge_in_the_clean_stack": 1.11}, {"atom": "O259", "bonds_angstrom": {"Al168": 1.802, "Al178": 1.813, "Al180": 1.96}, "bond_angles_degrees": [114.2, 116.1, 126.0], "iao_charge": -0.89, "iao_charge_in_the_clean_stack": -0.88}], "new_bonds_angstrom": {"In25–F271": 2.3, "Zn44–O104": 2.28, "Al178–O259": 1.81, "Al183–F271": 1.73}, "broken_bonds_angstrom": {"Ga12–O259": 2.59}, "largest_move_of_a_host_atom_angstrom": {"within 5 Å": 1.28, "beyond": 0.5}, "included_correction_for_periodic_images_eV": 0.08, "near_atoms_angstrom": {"F271": [0.0, 0.0, 0.0], "Al183": [-0.26, 0.98, 1.41], "In25": [1.29, 0.91, -1.68], "O225": [1.34, -1.22, -1.82], "O205": [-0.12, 2.58, 0.75], "O220": [1.17, 0.68, 2.37], "O199": [-1.67, 0.36, 2.23], "Al146": [1.69, -2.22, -0.36], "O229": [2.38, 1.71, 0.0], "O115": [0.05, -2.95, -0.09], "O262": [-2.63, -1.41, 0.43], "O106": [-0.37, 1.88, -2.49], "Al157": [-1.6, -2.9, 0.5], "Al178": [-3.16, -0.67, -1.07], "O264": [-2.17, -1.05, -2.47], "O101": [-3.09, 1.11, -1.1], "O213": [2.02, -2.06, 2.07], "Al168": [4.82, -0.73, -0.78], "O259": [-4.68, -1.65, -1.18], "O83": [4.46, -0.47, -2.54], "O119": [3.33, -2.88, -3.09], "Al180": [-4.47, -3.59, -1.08], "Ga12": [5.01, -2.02, -3.38], "O268": [-4.91, -3.52, -2.87], "O74": [-4.85, -1.85, -4.81]}}], "higher_forms_with_the_passivant": {"charge +1": {"r²SCAN": [{"eV_higher": 0.32, "net_spin_moment_mu_B": 0, "new_bonds_angstrom": {"Ga14–O115": 1.94, "In25–F271": 2.29, "O134–Al182": 1.88, "Al178–O259": 1.81, "Al183–F271": 1.74}, "broken_bonds_angstrom": {"Ga12–O259": 2.62, "Ga14–O138": 3.05, "O82–Al171": 2.38, "O115–Al182": 2.78}}, {"eV_higher": 0.42, "net_spin_moment_mu_B": 0, "new_bonds_angstrom": {"In25–O204": 2.41, "In39–O117": 2.46, "Zn44–O104": 2.21, "O98–Al182": 2.05, "Al157–F271": 1.81, "Al178–O259": 1.8, "Al183–F271": 1.83}, "broken_bonds_angstrom": {"Ga12–O259": 2.62, "In39–O72": 2.94, "O98–Al157": 3.07, "Al157–O260": 3.24}}, {"eV_higher": 0.61, "net_spin_moment_mu_B": 0, "new_bonds_angstrom": {"Al178–F271": 1.84, "Al183–F271": 1.83}}]}}, "charges_tried_and_not_held_with_the_passivant": {"r²SCAN": {"0": "an electron lay in the stack's own empty states, wholly or in part"}}, "run_times": ["r²SCAN relaxation in our DFT code, 39 runs (269 to 271 atoms): 71 to 615 s each on 16 vCPUs (AMD EPYC, Intel Xeon).", "search of the defect's forms with the learned potential PET-MAD, 6 runs (269 to 271 atoms): 228 to 638 s each on 16 vCPUs (AMD EPYC, Intel Xeon).", "r²SCAN single point with a search for lower states in our DFT code, 6 runs (269 to 271 atoms): 120 to 561 s each on 16 vCPUs (AMD EPYC, Intel Xeon).", "r²SCAN rough single points on the proposed forms in our DFT code, 13 runs (269 to 271 atoms): 94 to 329 s each on 16 vCPUs (AMD EPYC, Intel Xeon).", "relaxations with a learned potential, and not DFT, 10 runs (269 to 271 atoms): 4 to 15 s each on one shared H100.", "HSE06 relaxation in our DFT code, 6 runs (269 to 270 atoms): 17 to 25 s each on one H200.", "HSE06 single point with a search for lower states in our DFT code, 4 runs (269 to 270 atoms): 35 to 59 s each on one H200.", "HSE06 single point with a search for lower states in our DFT code (269 atoms): 36 s on one H100.", "HISS single point with a search for lower states in our DFT code, 3 runs (269 to 270 atoms): 52 to 66 s each on one H200.", "HISS single point with a search for lower states in our DFT code, 2 runs (269 to 270 atoms): 63 to 79 s each on one H100.", "TASK single point with a search for lower states in our DFT code, 4 runs (269 to 270 atoms): 129 to 391 s each on 16 vCPUs (AMD EPYC, Intel Xeon).", "HSE06 relaxation in our DFT code (271 atoms): 332 s on 16 vCPUs (AMD EPYC).", "HSE06 single point with a search for lower states in our DFT code (271 atoms): 622 s on 32 vCPUs (AMD EPYC)."]}